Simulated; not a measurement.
{"formula": "SnS", "space_group": "Pnma", "property": "point defect", "of": {"defect": "In on Sn's site"}, "method": {"name": "r²SCAN+rVV10 supercell at one k-point, searched from several starting structures in PBEsol, corrected for its size, and set against HSE06's band edges", "program": "VASP 6.6.1, with our DFT code for the band edges and the permittivity, and pydefect 0.10.1 for the correction", "known_error": "Twenty donors' levels were 0.15 eV from measured ones on average, but the seven deeper than 0.1 eV were 0.4 off and the worst 1.4; formation energies were 0.5 eV off for Schottky and Frenkel pairs, nearly all in halides, and a like calculation of neutral oxygen vacancies was 0.8 eV off."}, "notes": ["Charges from +1 to −1 were calculated, in a supercell of 48 atoms whose images lie 9.7 Å apart. There, at one mean-value k-point, away from Γ, VASP relaxed seven defect structures with PBEsol, and then, with r²SCAN+rVV10, the best at each charge that the defect held. A relaxation stops, often at its first step in the second functional, once it is predicted to gain under 4 meV more in the first or 8 meV in the second, and that gain is counted. One that runs out of steps may have up to 50 meV left. The size correction (after Kumagai and Oba) uses a static permittivity of 23 to 33 by axis."], "caution": "Some of these results are doubtful; see the notes after them.", "structure": {"cell": {"a": 11.176, "b": 3.956, "c": 4.444}, "sites": [["Sn", "4c", 0.1186, 0.25, 0.1289], ["S", "4c", 0.3501, 0.25, 0.0154]], "relaxed_in": "r²SCAN+rVV10", "starting_structure": "a measured one from the Crystallography Open Database"}, "values": {"host_band_gap_eV": 1.18, "stable_charges": [1, 0, -1], "transition_levels": [{"charges": "+1/0", "above_valence_band_eV": 0.14, "below_conduction_band_eV": 1.04}, {"charges": "0/-1", "above_valence_band_eV": 0.32, "below_conduction_band_eV": 0.86}], "formation_energy_with_fermi_level_at_valence_band_top_eV": {"+1": 0.66, "0": 0.8, "-1": 1.12}, "formation_energy_with_fermi_level_in_mid_gap_eV": 0.53, "growth_for_these_energies": {"favours_the_defect": "most", "chemical_potentials_from_elements_at_0_K_eV": {"In": -0.47, "Sn": -0.07}, "in_equilibrium_with": ["solid In₂S₃ from the Materials Project", "solid In₄SnS₄ from the Materials Project"]}, "unpaired_electrons": {"+1": 0, "0": 1, "-1": 0}, "capture_of_a_carrier": {"charge_before": 0, "captures": "electron", "zero_phonon_line_eV": 0.86, "relaxation_energy_eV": 0.34, "mean_phonon_energy_meV": 24, "huang_rhys_factor": 14.2, "classical_barrier_to_nonradiative_capture_eV": 0.19, "emission_peak_if_radiative_eV": 0.51, "emission_width_at_300_K_eV": 0.33}}, "ground_state": {"method": "r²SCAN+rVV10", "program": "our DFT code", "energy_above_hull_meV_per_atom": 0, "magnetic_order": "none"}, "notes_on_the_results": {"notes": ["Aligned by the mean electrostatic potential, HSE06's valence-band top lies 0.15 eV below r²SCAN+rVV10's, and its conduction-band bottom 0.05 eV above r²SCAN+rVV10's, whose gap is 0.98 eV with the supercell's settings. These values leave out spin–orbit coupling, which narrows the ground state's gap by 0.02 eV. Unless it is said below, a deep level stays put while those edges move, so its depth changes by that edge's shift.", "At a charge of −1, it has 6 S at 2.81 to 3.32 Å and 1 Sn at 3.42 Å, where Sn had 6 S at 2.64 to 3.39 Å and 1 Sn at 3.50 Å. At a charge of 0, with one unpaired electron and 41% of the atoms' spin on one In, it has 3 S at 2.62 to 2.66 Å, where Sn had 3 S at 2.64 Å. At a charge of +1, it has 5 S at 2.51 to 3.06 Å, where Sn had 3 S at 2.64 Å, and lies 0.4 Å off the site.", "At a charge of 0 the defect can capture an electron from the conduction-band bottom, which frees 0.86 eV. The atoms then move, by 3.3 amu^½ Å in mass-weighted distance, and give 0.34 eV to phonons, so the emission peaks at 0.51 eV. Of that relaxation, 0.08 eV is the correction for the cell's size, mostly for the ions' polarisation beyond it. The motion and its forces are only those within the cell. By the forces that set off that motion, the phonons' mean energy is 24 meV, and so the Huang–Rhys factor is 14. That makes the band 0.21 eV wide at half its height in the cold, and 0.33 eV at 300 K. The two states' parabolas cross 0.19 eV up, which is the classical barrier to capture without light. Any error in HSE06's gap passes into these energies. Stiff modes rule the phonons' mean energy, so the Huang–Rhys factor is a lower bound. In our tests in GaN, this method's emission peaks were 0.15 to 0.9 eV too low.", "With the Fermi level less than 0.06 eV below the conduction-band bottom its energy is below zero, so it would form until it had pushed the Fermi level back.", "The level (+1/0) lies inside r²SCAN's own valence band, and would leave the gap if it moved with that edge to HSE06's. The charge 0 is stable by only 0.09 eV, which is within this method's error, so it may not be stable at all. Only the nearest neighbours are listed, so longer bonds may be left out.", "The remaining notes are on the crystal's structure and ground state.", "At its size, the gap in r²SCAN+rVV10 is typically 20 to 40% too narrow, by our tests, and can be under half the real one."]}, "run_times": {"this_property": ["Our DFT code, r²SCAN single point, 2 runs (8 atoms): 4 s (50 k-points) and 9 s (210 k-points) on 4 vCPUs (Intel Xeon 6975P-C).", "Our DFT code, r²SCAN single point with band energies, 5 runs (8 atoms): from 5 s (50 k-points, bands at 6 k-points) to 11 s (50 k-points, bands at 35 k-points) on 4 vCPUs, summing to 38 s.", "Our DFT code, HSE06 single point with band energies (8 atoms, 72 k-points, bands at 8 k-points): 2.0 min on 16 vCPUs (AMD EPYC).", "Our DFT code, r²SCAN DFPT Γ-point phonons, permittivity and Born charges with their ground state (8 atoms, 120 k-points, 360-point k-mesh for the density and further k-points of its own for the field's response): 6.5 min on 4 vCPUs (Intel Xeon Platinum 8488C).", "pydefect, finite-size charge corrections, 8 runs: 2 to 3 s each on 4 vCPUs (AMD EPYC), summing to 20 s.", "Its runs, timed or not, include those on the perfect crystal, and any on an element, but not those behind its hull of competing phases."]}}